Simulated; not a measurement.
{"formula": "PuSeF", "space_group": "P2_1/m", "property": "effective masses", "method": {"name": "r²SCAN without spin–orbit coupling or phonons, as the bare bands' conductivity masses, averaged over each edge's carriers at 300 K", "program": "The DFT code and BoltzTraP2 26.3.1", "known_error": "We have no test on magnets or on bands as narrow as its electrons', whose masses depend strongly on the functional, and whose real carriers often hop as small polarons."}, "notes": ["A carrier's mass is the harmonic mean over directions.", "The distance to the next band is the least at one k-point, among the states within 0.1 eV of the edge.", "The moments are held in their order, which a real crystal may have lost at 300 K. Another order, even of nearly the same energy, can halve or double a heavy mass.", "Values are capped at 50 mₑ. A heavier mass is only rough, and the interpolation's noise can make it far too light.", "In reality an actinide's 5f bands are much changed by spin–orbit coupling and by correlation, which are left out, so the figures for any edge that is made of them are only a rough guide.", "The remaining notes are on the crystal's structure and ground state.", "A partly filled 5f shell has several states in r²SCAN, and a calculation can end in one that is up to 0.1 eV per atom above the lowest, with another gap and another ranking of the magnetic orders.", "r²SCAN puts the filled 5f levels of plutonium too high and the empty ones too low, so the real gap may be much wider than r²SCAN's.", "r²SCAN can choose the wrong magnetic order, or give one to a crystal that really has none."], "caution": "Some of these results are doubtful; see the notes after them.", "values": {"electron_mass_mₑ": 6.3, "electron_masses_by_direction_mₑ": {"along a": 2.6, "along b": 12, "normal to the ab plane": "over 50"}, "electron_density_of_states_mass_mₑ": 8.5, "effective_density_of_conduction_states_at_300_K_per_cm3": 6.2e+20, "distance_to_the_next_conduction_band_of_its_spin_eV": 0.25, "hole_mass_mₑ": 0.89, "hole_masses_by_direction_mₑ": {"along a": 0.55, "along b": 0.65, "normal to the ab plane": "over 50"}, "hole_density_of_states_mass_mₑ": 1.6, "effective_density_of_valence_states_at_300_K_per_cm3": 4.9e+19, "distance_to_the_next_valence_band_of_its_spin_eV": 0.37}, "structure": {"cell": {"a": 5.74, "b": 4.239, "c": 6.506, "beta": 112.17}, "sites": [["Pu", "2e", 0.161, 0.25, 0.2925], ["Se", "2e", 0.6873, 0.25, 0.3542], ["F", "2e", 0.9106, 0.25, 0.8936]], "relaxed_in": "r²SCAN", "starting_structure": "a calculated one from the Alexandria database"}, "ground_state": {"method": "r²SCAN", "program": "dft", "energy_above_hull_meV_per_atom": 41, "magnetic_order": "antiferromagnetic", "kind_of_order_is_decided_in_this_method": false}, "notes_on_the_results": {"notes": ["Electrons: 2.57 mₑ along a, 11.7 along b and over 46000 normal to the ab plane, with a harmonic mean of 6.31. Their density-of-states mass, with all bands and valleys, is 8.52 mₑ. At the edge's own wavevector, the next band of its spin lies 0.40 eV higher. Among the states within 0.1 eV of the edge, that vertical distance falls to about 0.25 eV.", "Holes: 0.55 mₑ along a, 0.65 along b and 3700 normal to the ab plane, with a harmonic mean of 0.89. Their density-of-states mass, with all bands and valleys, is 1.57 mₑ. At the edge's own wavevector, the next band of its spin lies 0.48 eV lower. Among the states within 0.1 eV of the edge, that vertical distance falls to about 0.37 eV.", "HSE06 puts a band edge in another valley, so the masses may differ from these.", "The gap of these bands, 0.31 eV, is well under HSE06's, 1.86, so their edges may be other states than the real ones, or have other shapes.", "The magnetic cell is twice as large as the crystal's primitive cell. That folds the bands, so the next band can be the same one, brought from another wavevector.", "The remaining notes are on the crystal's structure and ground state.", "The ground state's moments on plutonium are the spins alone, without the orbital moments that spin–orbit coupling brings. The real moments on plutonium, and their order, may be quite different, or they may vanish.", "The magnetic order is undecided, since the lowest states are too close to rank with confidence."]}, "run_times": {"this_property": ["r²SCAN single point with band energies, 6 runs (12 atoms, 144 k-points, spin-polarised): from 83 s (bands at 2 k-points) to 3.3 min (bands at 320 k-points) on 16 vCPUs (Intel Xeon), summing to 16 min.", "BoltzTraP2, band interpolation and Boltzmann transport (12 atoms, 14 bands, 568 irreducible k-points): 9 s on 4 vCPUs (AMD EPYC).", "Together these used 4.2 vCPU-hours."]}}